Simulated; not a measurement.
{"formula": "LaOS", "space_group": "Cmce", "property": "band gap under pressure", "method": {"name": "r²SCAN, from cells of slightly less and more volume with the shape and atoms relaxed, at 0 K", "program": "dft", "known_error": "In our tests of r²SCAN on nine mostly stiff crystals without moments, the gap's dE/d ln V was on average 1.0 eV from the measured one and its dE/dP 7 meV per GPa, though a soft crystal's error per GPa can be many times that."}, "notes": ["The remaining notes are on the crystal's structure and ground state.", "The gap in r²SCAN is typically 20 to 30% too narrow, by our tests."], "caution": "Some of these results are doubtful; see the notes after them.", "structure": {"cell": {"a": 13.269, "b": 5.95, "c": 5.945}, "sites": [["La", "8d", 0.1612, 0, 0], ["O", "8e", 0.25, 0.2442, 0.25], ["S", "8f", 0, 0.1247, 0.625]], "relaxed_in": "r²SCAN", "starting_structure": "a measured one from the Crystallography Open Database"}, "values": {"gap_slope_with_pressure_meV_per_GPa": 7.4, "gap_slope_with_log_volume_eV": -0.69, "least_direct_gap_slope_with_log_volume_eV": -1.16, "hydrostatic_bulk_modulus_GPa": 92.5}, "ground_state": {"method": "r²SCAN", "program": "dft", "energy_above_hull_meV_per_atom": 0, "band_gap_eV": 1.83, "magnetic_order": "none"}, "notes_on_the_results": {"notes": ["With 2% less and more volume (steps of 0.02 in ln V), and the shape and atoms relaxed, the pressure changes by +1.93 and −1.77 GPa, which is a bulk modulus of 92.5 GPa. Each 1% of volume changes a by 0.42%, b by 0.29% and c by 0.29%.", "The r²SCAN gap changes by +14 meV when squeezed and by −14 meV when stretched, so dE/d ln V is −0.69 eV and dE/dP is 7.4 meV per GPa.", "The least direct gap changes by +22 meV when squeezed and by −24 meV when stretched, so its dE/d ln V is −1.16 eV and its dE/dP is 12.5 meV per GPa.", "A slope of under 1 eV in the volume is within the method's error, so even its sign is unsure."]}, "run_times": {"this_property": ["r²SCAN relaxation in a fixed cell, 6 runs (12 atoms, 200 k-points): from 11 s (1 step) to 36 s (4 steps) on 16 vCPUs, summing to 1.9 min.", "r²SCAN single point with band energies, 3 runs (12 atoms, 36 k-points, bands at 38 k-points): 7 to 13 s each on 4 vCPUs (AMD EPYC), summing to 28 s.", "Together these used 31 vCPU-minutes."]}}